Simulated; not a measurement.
{"formula": "C12H8Br2CuN4Se2", "space_group": "P-1", "property": "magnetic ground state among collinear orders", "method": {"name": "r²SCAN+rVV10", "program": "dft", "known_error": "On insulators without a U in our tests, it told rightly whether a magnet has a net moment or is an antiferromagnet in 124 of 135, missed measured ordered moments by 0.4 μB on average, and gave an order to 9 of 22 that really have none. Its competing phases and elements may have used any of our builds. Put on one zero, their energies agreed within 0.13 meV per atom in nine of ten, but about one magnetic run in fifty ended in another state."}, "notes": ["The moments are spins alone, and a site's is that within a sphere whose radius is about 0.4 of its atom's shortest bond.", "A label such as N2 counts that element's sites, in the structure's order.", "Without a U, the gap in r²SCAN+rVV10 of a compound with moments on an open d shell can be several times too narrow."], "caution": "Some of these results are doubtful; see the notes after them.", "values": {"magnetic_order": "antiferromagnetic", "kind_of_order_is_decided_in_this_method": false, "net_moment_μB_per_formula_unit": 0.0, "site_moments_μB": {"Cu": [0.55, -0.55], "N2": [0.05, -0.05], "N3": [0.05, -0.05], "Br1": [0.09, -0.09], "Br2": [0.11, -0.11]}, "list_of_orders": [{"order": "spins opposed in all of the Cu–Cu pairs at 3.69 Å, none at 4.74 Å, all at 9.09 Å and all at 9.24 Å", "energy_meV_per_magnetic_atom": -0.6}, {"order": "spins opposed in all of the Cu–Cu pairs at 3.69 Å, all at 4.74 Å, none at 9.09 Å and none at 9.24 Å", "energy_meV_per_magnetic_atom": -0.6}, {"order": "spins opposed in none of the Cu–Cu pairs at 3.69 Å, none at 4.74 Å, all at 9.09 Å and all at 9.24 Å", "energy_meV_per_magnetic_atom": -0.5}, {"order": "spins opposed in none of the Cu–Cu pairs at 3.69 Å, all at 4.74 Å, none at 9.09 Å and none at 9.24 Å", "energy_meV_per_magnetic_atom": -0.4}, {"order": "the ground state's order (spins opposed in all of the Cu–Cu pairs at 3.69 Å, all at 4.74 Å, all at 9.09 Å and all at 9.24 Å)", "energy_meV_per_magnetic_atom": -0.3}, {"order": "parallel spins", "energy_meV_per_magnetic_atom": 0}]}, "structure": {"cell": {"a": 8.284, "b": 9.558, "c": 10.189, "alpha": 94.29, "beta": 110.14, "gamma": 103.34}, "sites": [["Cu", "2i", 0.2392, 0.0356, 0.0281], ["C", "2i", 0.1323, 0.4702, 0.67], ["C", "2i", 0.1397, 0.4651, 0.8112], ["C", "2i", 0.1547, 0.3581, 0.5931], ["C", "2i", 0.1705, 0.3492, 0.877], ["C", "2i", 0.1844, 0.2347, 0.6571], ["C", "2i", 0.1919, 0.2294, 0.8007], ["C", "2i", 0.3089, 0.8243, 0.2334], ["C", "2i", 0.3108, 0.7949, 0.3713], ["C", "2i", 0.3467, 0.6646, 0.4171], ["C", "2i", 0.3517, 0.7262, 0.1479], ["C", "2i", 0.3835, 0.5713, 0.3301], ["C", "2i", 0.3888, 0.6035, 0.1972], ["N", "2i", 0.2071, 0.1193, 0.5924], ["N", "2i", 0.2174, 0.1058, 0.8465], ["N", "2i", 0.2694, 0.9483, 0.2017], ["N", "2i", 0.2788, 0.8956, 0.4487], ["H", "2i", 0.1105, 0.5664, 0.6247], ["H", "2i", 0.1208, 0.5569, 0.8676], ["H", "2i", 0.1516, 0.36, 0.486], ["H", "2i", 0.1759, 0.3462, 0.984], ["H", "2i", 0.3469, 0.6448, 0.5205], ["H", "2i", 0.3583, 0.7502, 0.0473], ["H", "2i", 0.4115, 0.4708, 0.3617], ["H", "2i", 0.4256, 0.5285, 0.1348], ["Se", "2i", 0.2396, 0.0394, 0.3509], ["Se", "2i", 0.2361, 0.9887, 0.7068], ["Br", "2i", 0.0044, 0.8121, 0.8904], ["Br", "2i", 0.4981, 0.2395, 0.1567]], "relaxed_in": "r²SCAN+rVV10", "starting_structure": "a measured one from the Crystallography Open Database"}, "ground_state": {"method": "r²SCAN+rVV10", "program": "dft", "energy_above_hull_meV_per_atom": 331}, "notes_on_the_results": {"notes": ["By their coarse meshes of k-points, the list's energies can be several meV off.", "The lowest orders that were compared lie within 1 meV per magnetic atom of each other, so in this method the crystal would order only below about 10 K, if at all, unless other pairs of spins couple more strongly.", "The magnetic order is undecided, since the lowest states are too close to rank with confidence. One of them has a net moment of 1.0 μB per formula unit, and the values are for another. Spins are opposed in all of the Cu–Cu pairs at 3.69 Å and in all at 4.74 Å. The spins form alternating (100) layers, 3.6 to 3.9 Å apart.", "No state is clearly lower than this one, of those found from 17 collinear starts. The list's distances and energies, per Cu, are from rougher runs with fewer k-points, on the structure relaxed from parallel spins. With the full k-points, and relaxed only where that promised a gain, this state lies 0.3 meV per Cu below parallel spins. Relaxing this order promised next to no gain, so its structure is the one to which the parallel start relaxed. The gap depends on the order: in r²SCAN+rVV10 and on the same k-points, another state, with a net moment of 1.0 μB per formula unit, has a gap that is 0.05 eV narrower. The list leaves out further states, from −0.4 up."]}}